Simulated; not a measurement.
{"formula": "Pt2AuIn", "space_group": "P4/mmm", "property": "Mössbauer parameters", "of": {"nucleus": "197Au"}, "method": {"name": "r²SCAN", "program": "dft", "known_error": "Those of linear gold(I) were 11 to 38% too small, and those of square-planar gold(III) up to 1.9 mm/s off, most of all where the measured one is near zero."}, "notes": ["Spin–orbit coupling is left out, which can move the gradients at and beside Pt, Au and In. In our tests it moved some heavy elements' by next to nothing, and Bi's in Bi₂Se₃ by over half."], "structure": {"cell": {"a": 4.13, "c": 3.929}, "sites": [["Pt", "2e", 0, 0.5, 0.5], ["Au", "1a", 0, 0, 0], ["In", "1c", 0.5, 0.5, 0]], "relaxed_in": "r²SCAN", "starting_structure": "a calculated one from the Alexandria database"}, "values": {"sites": {"Au": {"isomer_shift_mm_per_s": null, "quadrupole_splitting_mm_per_s": -1.56, "Vzz_1e21_V_per_m2": -14.7, "asymmetry": 0, "Vzz_axis": "along c"}}}, "ground_state": {"method": "r²SCAN", "program": "dft", "energy_above_hull_meV_per_atom": 11, "magnetic_order": "none"}, "notes_on_the_results": {"notes": ["The parameters are for atoms at rest. Velocities are for the γ ray of 77.3 keV. The splitting has the sign of eQVzz, for the ground level's tabulated quadrupole moment Q of +547 mb (Stone, IAEA, INDC(NDS)-0833, 2021).", "At Au the isomer shift comes out as +0.16 mm/s.", "By Löwdin's projections in the DFT code, Au's d orbitals hold 9.64 electrons, and dxy + dx²−y² − (dxz + dyz)/2 − dz² is 0.00, with z along the axis of Vzz. These counts move charge from anions to cations, so they compare only between sites with like neighbours, and to about 0.03 electron. A positive imbalance makes Vzz more positive, but uneven p orbitals, which aren't counted, often outweigh it.", "The isomer shift is against a source in Pt, from the density at the nucleus by a straight line that is fitted to the measured shifts of 12 sites. It misses those by nearly a fifth of their range, so the shift isn't given as a value."]}, "run_times": {"this_property": ["r²SCAN single point with electric field gradients (4 atoms, 14,440 k-points): 2.4 min on 4 vCPUs (Intel Xeon).", "r²SCAN single point with electric field gradients on a coarser k-mesh as a check (4 atoms, 5,600 k-points): 30 s on 4 vCPUs (Intel Xeon).", "r²SCAN single point (4 atoms, 3,168 k-points): 21 s on 4 vCPUs (AMD EPYC).", "Together these used 13 vCPU-minutes."]}}